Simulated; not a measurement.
{"formula": "BaRh2Sn2", "space_group": "P4/nmm", "property": "electric field gradients and quadrupole couplings", "method": {"name": "r²SCAN", "program": "dft", "known_error": "In our tests on 74 crystals, 83 quadrupole couplings of various elements lay typically 10% from the measured ones, and within 25% four times in five, though small ones can be far off."}, "notes": ["The gradients are for atoms at rest. Vzz is the tensor's principal value of largest size. A coupling is the size of eQVzz/h, for the isotope's tabulated quadrupole moment Q (Stone, IAEA, INDC(NDS)-0833, 2021). A site's number counts its element's sites in the structure's order.", "Spin–orbit coupling is left out, which can move the gradients at and beside Sn. In our tests it moved some heavy elements' by next to nothing, and Bi's in Bi₂Se₃ by over half."], "values": {"sites": {"Ba": {"Vzz_1e21_V_per_m2": 1.33, "asymmetry": 0.0, "Vzz_axis": "along c", "isotope": "137Ba", "quadrupole_coupling_size_MHz": 7.57, "highest_NQR_line_MHz": 3.78}, "Rh1": {"Vzz_1e21_V_per_m2": 0.81, "asymmetry": 0.0}, "Rh2": {"Vzz_1e21_V_per_m2": -3.65, "asymmetry": 0.0}, "Sn1": {"Vzz_1e21_V_per_m2": -9.88, "asymmetry": 0.0}, "Sn2": {"Vzz_1e21_V_per_m2": -7.3, "asymmetry": 0.0}}}, "structure": {"origin_choice": 2, "cell": {"a": 4.625, "c": 10.904}, "sites": [["Ba", "2c", 0.25, 0.25, 0.2459], ["Rh", "2a", 0.75, 0.25, 0], ["Rh", "2c", 0.25, 0.25, 0.6271], ["Sn", "2b", 0.75, 0.25, 0.5], ["Sn", "2c", 0.25, 0.25, 0.8789]], "relaxed_in": "r²SCAN", "starting_structure": "a calculated one from the Open Quantum Materials Database"}, "ground_state": {"method": "r²SCAN", "program": "dft", "energy_above_hull_meV_per_atom": 22, "magnetic_order": "none"}, "notes_on_the_results": {"notes": ["At Rh1, Rh2, Sn1 and Sn2, a coarser mesh of k-points may change the gradient by up to a quarter, or by 0.04 × 10²¹ V/m² where it is small.", "The remaining notes are on the crystal's structure and ground state.", "The crystal lies 22 meV per atom above another structure of this formula, one built by analogy with a form of BaRh₂Ge₂, in space group I4/mmm."]}, "run_times": {"this_property": ["r²SCAN single point with electric field gradients (10 atoms, 1,620 k-points): 35 s on 16 vCPUs (Intel Xeon).", "r²SCAN single point with electric field gradients (10 atoms, 784 k-points): 64 s on 4 vCPUs (Intel Xeon).", "Together these used 14 vCPU-minutes."]}}